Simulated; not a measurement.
{"formula": "MgSnN", "space_group": "C2/m", "property": "one free layer's structure and bands, and the energy to peel it off the crystal", "method": {"name": "r²SCAN+rVV10", "program": "dft", "known_error": "In our tests its exfoliation energies lay within the wide scatter of measurements for three crystals and 35% under the one measurement for a fourth, and of gapless layers only graphene has been compared, whose work function it put 0.3 eV too low."}, "notes": ["The layer's values leave out spin–orbit coupling.", "The layer was relaxed with about 14 Å of vacuum between its images, keeping its symmetry, and wasn't tested for distortions or unstable vibrations. Its cell is converged to about 0.3% by its stress, with any steps made between relaxations in fixed cells.", "The space group and the ground state are the bulk crystal's, as are the sizes of the errors in the later notes, though their warnings about the method hold for the layer too."], "caution": "Some of these results are doubtful; see the notes after them.", "structure": {"free_layer": {"layer_group_in_its_standard_setting": "p-3m1", "cell": {"a": 3.51, "b": 3.51, "gamma": 120.0}, "columns": ["element", "x", "y", "height_Å"], "atoms": [["Mg", 0.3333, 0.6667, -0.938], ["Mg", 0.6667, 0.3333, 0.938], ["Sn", 0.6667, 0.3333, -3.353], ["Sn", 0.3333, 0.6667, 3.353], ["N", 0.6667, 0.3333, -1.264], ["N", 0.3333, 0.6667, 1.264]], "relaxed_in": "r²SCAN+rVV10"}, "bulk_crystal": {"cell": {"a": 6.075, "b": 3.513, "c": 10.312, "beta": 101.87}, "sites": [["Mg", "4i", 0.1343, 0, 0.4069], ["Sn", "4i", 0.2829, 0, 0.8326], ["N", "4i", 0.2105, 0, 0.6252]], "relaxed_in": "r²SCAN+rVV10", "starting_structure": "a calculated one from the Alexandria database"}}, "values": {"exfoliation_energy_meV_per_Å2": 26.1, "exfoliation_energy_meV_per_atom": 46, "layer_band_gap_eV": 0.0, "layer_states_at_fermi_level_per_eV_per_atom": 0.18, "layer_work_function_eV": 4.26, "layer_magnetic_order": "none", "layer_thickness_between_outermost_nuclei_Å": 6.71, "layer_strain_when_freed_percent": {"least": -0.1, "greatest": 0.1}, "layer_spacing_in_the_crystal_Å": 10.09, "shortest_contact_between_layers_Å": 3.89}, "ground_state": {"method": "r²SCAN+rVV10", "program": "dft", "energy_above_hull_meV_per_atom": 129, "magnetic_order": "none"}, "notes_on_the_results": {"notes": ["The shortest contact between the crystal's layers is Sn–Sn, which may be partly a chemical bond, unlike those in the van der Waals crystals of our tests.", "The remaining notes are on the crystal's structure and ground state.", "The crystal's structure is within 0.1 Å of space group R-3m."]}, "run_times": {"this_property": ["r²SCAN+rVV10 single point, 5 runs (6 atoms, 1,792 k-points): 15 to 22 s each on 16 vCPUs, summing to 96 s.", "r²SCAN+rVV10 single point, 2 runs (6 atoms, 256 k-points, cell with vacuum): 11 to 18 s each on 4 vCPUs (Intel Xeon).", "r²SCAN+rVV10 relaxation in a fixed cell, 2 runs (6 atoms, 256 k-points, cell with vacuum): 5 s (4 steps) and 5 s (5 steps) on 16 vCPUs (AMD EPYC).", "r²SCAN+rVV10 single point with band energies (6 atoms, 256 k-points, bands at 168 k-points, cell with vacuum): 9 s on 16 vCPUs (AMD EPYC).", "Together these used 33 vCPU-minutes."]}}